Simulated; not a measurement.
{"formula": "YVO4", "space_group": "I4_1/a", "property": "a calculation that gave no result", "of": {"calculation": "a search for hops corrected by DFT", "settings": {"ion": "Y", "by": "interstitial", "directions": 1}}, "method": {"name": "a search for hops corrected by DFT, for the crystal as relaxed in r²SCAN", "program": "UPET 0.3.1, and the DFT code"}, "notes": ["The remaining notes are on the crystal's structure and ground state.", "A real form can lie above another if it is made at high pressure or temperature. DFT can also misrank two forms, as r²SCAN puts rutile above anatase, and hcp Co above bcc.", "In our tests on thirteen oxides of pentavalent V, the gap in r²SCAN was from 13% narrower than the measured one to 30% wider, and more often wider."], "structure": {"origin_choice": 2, "cell": {"a": 5.028, "c": 11.203}, "sites": [["Y", "4a", 0, 0.25, 0.125], ["V", "4b", 0, 0.25, 0.625], ["O", "16f", 0.1446, 0.0034, 0.2946]], "relaxed_in": "r²SCAN", "starting_structure": "a calculated one from the Materials Project"}, "ground_state": {"method": "r²SCAN", "program": "dft", "energy_above_hull_meV_per_atom": 24, "magnetic_order": "none"}, "notes_on_the_results": {"notes": ["No barrier is given for interstitial Y, since DFT didn't settle the saddle in 10 steps from the learned potential's structure. The search ran in the learned potential PET-MAD, in a supercell of 96 atoms that repeats every 10.1 Å, with the crystal's lattice held. The interstitial is made by adding Y³⁺, against a uniform background charge. A real interstitial may take a lower charge than that. As the potential relaxes it in this supercell, without DFT, the interstitial can rest in several forms. The lowest turned up only along one of the paths, and is at (0.00, 0.75, 0.50), with 4 O at 1.99 to 2.24 Å, 3 more O at 2.44 to 2.62 Å and 3 V at 2.73 to 3.03 Å (1 atom of V has moved 1.5 Å). Form A, which is 0.51 eV higher, is at (0.00, 0.75, 0.56), with 6 O at 2.09 to 2.22 Å and 3 V at 2.66 to 2.84 Å. Energies are counted from the interstitial's lowest form, and the potential's values, in the same supercell, are in brackets. Those values, all of the potential's other figures below and the lengths of the hops come from structures that the potential relaxed and DFT didn't. The hops calculated in r²SCAN are one in which 2 atoms move together, by 2.63 and 2.63 Å, with its saddle at 1.47 eV (1.54); one in which 2 atoms move together, by 3.58 and 2.63 Å, at 1.47 eV (1.54); one in which 2 atoms move, but not in step, by 4.09 and 2.63 Å, at 1.73 eV (1.55); one of 3.76 Å along ⟨201⟩, at 1.80 eV (1.55). DFT's steps broke off before they had settled the saddle at 1.80 eV, so that energy is only the last step's, and is no result. The potential's own energies, on structures that it relaxed and DFT didn't, give 1.54 eV in this supercell. Taken as they stand, DFT's give a path along a, or along a like direction in a separate row at 1.47 eV. That figure comes from a run that broke down, so it is no result. The potential's own figures are also in doubt, since the top of a hop that may decide the barrier changes from 1.54 to 1.15 eV between supercells of 96 and 192 atoms. Within one search, any second potential only recalculates the energies, with no atom moved, and its figures aren't given here.", "The remaining notes are on the crystal's structure and ground state.", "The crystal lies 24 meV per atom above another structure of this formula, a measured one (COD 9009764) in space group I4_1/amd."]}, "run_times": {"this_calculation": ["The learned potential PET-MAD, relaxations and nudged elastic bands for an interstitial's hops, then single points of the smaller cell in PET-OMat (97 atoms, at least 10 paths, minima and saddles relaxed again with 193 atoms): 3.5 h on 16 vCPUs (Intel Xeon).", "The learned potential PET-MAD, finite-difference Hessian to precondition DFT's steps, 5 runs (97 atoms): 2.4 to 2.8 min each on 4 vCPUs (AMD EPYC), summing to 13 min.", "r²SCAN single point, 32 runs (97 atoms, 1 k-point, charged cell): 22 to 43 s each on 4 vCPUs (AMD EPYC), summing to 17 min.", "Together these used 58 vCPU-hours."]}}